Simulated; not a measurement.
{"formula": "Rb2NaTlBr4", "space_group": "P2/m", "property": "Bader charges", "method": {"name": "r²SCAN+rVV10, with Bader's analysis of the density", "program": "our DFT code", "known_error": "In our tests on over 100 crystals, our DFT code's and VASP's mean charges of an element differed by 0.01 e in the median, and by about 0.3 e at most, in perchlorates, where our DFT code's match a calculation with all the electrons."}, "notes": ["A Bader charge is not an oxidation state: in a salt it's usually smaller, and in an alloy it also counts how the atoms share the space.", "Our own script averages the atoms' charges, and gives any maximum of the density on a bond between two like atoms of a non-metal or metalloid to those atoms.", "The values leave out spin–orbit coupling.", "The remaining notes are on the crystal's structure and ground state.", "Without spin–orbit coupling, the gap in r²SCAN+rVV10 of a halide of Tl or Pb is typically about 10% too narrow.", "With spin–orbit coupling a gap in r²SCAN+rVV10 is usually too narrow, so it needn't be nearer the real one than the gap without."], "values": {"mean_charges_e": {"Rb": 0.83, "Na": 0.89, "Tl": 0.65, "Br": -0.8}, "mean_basin_volumes_Å3": {"Rb": 29.0, "Na": 10.8, "Tl": 32.5, "Br": 45.3}}, "structure": {"cell": {"a": 8.007, "b": 4.625, "c": 8.117, "beta": 109.11}, "sites": [["Rb", "1a", 0, 0, 0], ["Rb", "1f", 0, 0.5, 0.5], ["Na", "1e", 0.5, 0.5, 0], ["Tl", "1g", 0.5, 0, 0.5], ["Br", "2m", 0.2776, 0, 0.7734], ["Br", "2n", 0.2699, 0.5, 0.2386]], "relaxed_in": "r²SCAN+rVV10", "starting_structure": "a calculated one from the Alexandria database"}, "ground_state": {"method": "r²SCAN+rVV10", "program": "our DFT code", "energy_above_hull_meV_per_atom": 38, "magnetic_order": "none"}, "run_times": {"this_property": ["Our DFT code, r²SCAN+rVV10 single point with Bader charges (8 atoms, 128 k-points): 25 s on 4 vCPUs (Intel Xeon)."]}}